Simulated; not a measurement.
{"formula": "Ba3Hg10In", "space_group": "Immm", "property": "Bader charges", "method": {"name": "r²SCAN, with Bader's analysis of the density", "program": "our DFT code", "known_error": "In our tests on over 100 crystals, our DFT code's and VASP's mean charges of an element differed by 0.01 e in the median, and by about 0.3 e at most, in perchlorates, where our DFT code's match a calculation with all the electrons."}, "notes": ["Sites are numbered by element in the order of the structure's list, and are given only where an element's atoms differ by 0.05 e or more.", "A Bader charge is not an oxidation state: in a salt it's usually smaller, and in an alloy it also counts how the atoms share the space.", "Our own script averages the atoms' charges, and gives any maximum of the density on a bond between two like atoms of a non-metal or metalloid to those atoms.", "Electrons between the atoms, as in an electride, count as an atom's unless the density has a maximum there.", "The values leave out spin–orbit coupling."], "values": {"mean_charges_e": {"Ba": 1.33, "Hg": -0.42, "In": 0.22}, "charges_of_unlike_sites_e": {"Hg1": -0.36, "Hg2": -0.44, "Hg3": -0.43}, "mean_basin_volumes_Å3": {"Ba": 28.3, "Hg": 29.3, "In": 24.6}}, "structure": {"cell": {"a": 5.245, "b": 10.089, "c": 15.21}, "sites": [["Ba", "2a", 0, 0, 0], ["Ba", "4i", 0, 0, 0.2983], ["Hg", "4h", 0, 0.1822, 0.5], ["Hg", "8l", 0, 0.2865, 0.1422], ["Hg", "8l", 0, 0.3568, 0.3404], ["In", "2d", 0.5, 0, 0.5]], "relaxed_in": "r²SCAN", "starting_structure": "a calculated one from the Materials Project"}, "ground_state": {"method": "r²SCAN", "program": "our DFT code", "energy_above_hull_meV_per_atom": 1, "magnetic_order": "none"}, "run_times": {"this_property": ["Our DFT code, r²SCAN single point with Bader charges (14 atoms, 288 k-points): 25 s on 16 vCPUs (AMD EPYC)."]}}